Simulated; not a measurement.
{"formula": "AcBiAs2", "space_group": "Pm", "property": "relaxed structure and formation energy", "method": {"name": "r²SCAN+rVV10", "program": "dft", "known_error": "On compounds with a large volume per atom in our tests, it missed measured formation enthalpies by 0.06 eV per atom and volumes by 1.7% on average."}, "notes": ["A learned potential took the relaxation's first steps, and DFT finished it. No distortion of lower symmetry was looked for, except any that an order of spins or orbitals brings, so the crystal may be unstable against one.", "The values with spin–orbit coupling rest on a further run, with no atom moved. All the others leave it out. In our tests on four compounds of Pb, formation energies lay 0.12 eV per atom below measured enthalpies on average without the coupling, and 0.03 below with it. The states at the Fermi level that it has with the coupling are averaged over about 0.1 eV.", "The hull is built from a list of measured and predicted phases of these elements, in the same method. Most of those were relaxed by a learned potential and then loosely by DFT, which in a few left the potential's cell as it was.", "Without spin–orbit coupling, which lowers free atoms of Tl, Pb, Bi and Po, the cohesive energy is too high.", "A label such as As1 counts that element's sites, in the structure's order.", "The formation energy is relative to fcc Ac, rhombohedral Bi and grey As.", "Our list of phases has no other structure of this formula, so none was compared.", "Actinium has no stable isotope, so this crystal is radioactive.", "Without spin–orbit coupling, the gap in r²SCAN+rVV10 of a compound of Pb, Bi or Po can be far wider than the real one, as it is in PbTe and Bi₂Te₃.", "With spin–orbit coupling a gap in r²SCAN+rVV10 is usually too narrow, so it needn't be nearer the real one than the gap without."], "caution": "Some of these results are doubtful; see the notes after them.", "structure": {"cell": {"a": 4.55, "b": 4.374, "c": 6.358, "beta": 94.63}, "sites": [["Ac", "1a", 0, 0, 0], ["Bi", "1b", 0.3857, 0.5, 0.562], ["As", "1a", 0.9804, 0, 0.5071], ["As", "1b", 0.4897, 0.5, 0.0023]], "relaxed_in": "r²SCAN+rVV10", "before_relaxation": {"source": "a calculated one from the Alexandria database", "space_group": "Pm", "cell": {"a": 4.572, "b": 4.409, "c": 6.392, "beta": 94.47}, "sites": [["Ac", "1a", 0, 0, 0], ["Bi", "1b", 0.3829, 0.5, 0.5633], ["As", "1a", 0.9744, 0, 0.5077], ["As", "1b", 0.4889, 0.5, 0.009]]}}, "values": {"formation_energy_eV_per_atom": -0.865, "energy_above_hull_meV_per_atom": 54, "cohesive_energy_eV_per_atom": 3.99, "band_gap_eV": 0.28, "gap_is_direct": false, "least_direct_gap_eV": 0.55, "density_g_per_cm3": 7.71, "volume_Å3_per_atom": 31.53, "magnetic_order": "none", "formation_energy_with_spin_orbit_eV_per_atom": -0.828, "band_gap_with_spin_orbit_eV": 0.0, "states_at_fermi_level_with_spin_orbit_per_eV_per_atom": 0.02, "dimensions_of_bonding": 3, "is_polar": true, "nearest_neighbours_Å": {"Bi–As": 2.8, "Ac–As": 3.12}, "neighbours": {"Ac": "6 As at 3.12 to 3.23 Å [AcAs₆ octahedron, angles 85 to 94°]", "Bi": "5 As (1 at 2.80, 2 at 2.86 and 2 at 3.52 Å) [BiAs₃ trigonal pyramid; 1 more As at 3.63 Å]", "As1": "4 Bi (2 at 2.86 and 2 at 3.52 Å) and 2 Ac at 3.13 and 3.23 Å", "As2": "1 Bi at 2.80 Å and 4 Ac (2 at 3.12 and 2 at 3.19 Å)"}, "lowest_mixture_of_other_formulas": [{"formula": "AcAs2", "space_group": "Cc", "share_of_atoms": 0.75, "formation_energy_eV_per_atom": -1.225, "structure_is_by_analogy": true}, {"formula": "Bi", "share_of_atoms": 0.25}], "energy_above_that_mixture_meV_per_atom": 54}, "notes_on_the_results": {"notes": ["With a gap as narrow as this crystal's, r²SCAN+rVV10 can put the wrong valley lowest, as it does in Ge.", "Through its 6 As, Ac shares edges with 4 Ac and 4 Bi, and corners with 6 Ac (Ac–As–Ac 177 to 179°) and 4 Bi. Through its 5 As, Bi shares edges with 4 Ac and 4 Bi, and corners with 4 Ac and 4 Bi (Bi–As–Bi 163°).", "No moments survive from a start with parallel spins.", "The band gap is indirect, from a point near k = (0.5, 0.04, 0) to a point near k = (0.52, 0.03, −0.4). The least direct gap lies at a point near k = (0.52, 0.04, −0.32). Here k is in the reciprocal axes of the conventional cell.", "With spin–orbit coupling it has no gap, as the valence and conduction bands overlap by at least 0.15 eV."]}, "run_times": {"relaxation_and_ground_state": ["The learned potential PET-MAD, first guess at the structure, which DFT may not use (4 atoms): 13 s on 4 vCPUs (AMD EPYC).", "r²SCAN+rVV10 single point, 4 runs (4 atoms): from 18 s (90 k-points) to 52 s (288 k-points) on 4 vCPUs (Intel Xeon), summing to 2.6 min.", "r²SCAN+rVV10 relaxation (4 atoms, 150 k-points, 6 steps): 2.3 min on 4 vCPUs (Intel Xeon).", "r²SCAN+rVV10 single point with band energies (4 atoms, 200 k-points, bands at 274 k-points): 22 s on 16 vCPUs (Intel Xeon).", "r²SCAN+rVV10 single point with band energies, 5 runs (4 atoms, 200 k-points): from 27 s (bands at 30 k-points) to 49 s (bands at 53 k-points) on 4 vCPUs (Intel Xeon), summing to 3.3 min.", "r²SCAN+rVV10+SOC single point with band energies (4 atoms, 90 k-points, bands at 14 k-points): 84 s on 4 vCPUs (Intel Xeon).", "r²SCAN+rVV10+SOC single point with density of states (4 atoms, 1,134 k-points): 3.5 min on 16 vCPUs (Intel Xeon).", "Together these used 1.7 vCPU-hours."]}}